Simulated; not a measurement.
{"formula": "SrO", "space_group": "Fm-3m", "property": "the optical frequencies, with the atoms that move in each", "method": {"name": "lattice dynamics at Γ, starting from the crystal as relaxed in r²SCAN", "program": "our DFT code", "run_in": "r²SCAN", "as_run": ["Our DFT code calculated the vibrations at Γ by perturbation theory in r²SCAN, for the relaxed crystal."], "in_general": "The harmonic frequencies at the zone centre of the primitive cell are calculated in the ground state's own method and magnetic order, for a metal or an insulator. They leave out the longitudinal shift, anharmonicity and the rest of the zone, so they can't show that a crystal is stable. Against 15 or more crystals' measurements, r²SCAN's and HSE06's highest frequency was typically 2 or 3% off, more if soft. Our DFT code gives the force constants, or VASP the forces on displaced atoms, from which our own scripts take them. The scripts impose the crystal's symmetry and the acoustic sum rule, and find the modes."}, "notes": ["Our DFT code calculated the vibrations at Γ by perturbation theory in r²SCAN, for the relaxed crystal."], "values": {"lowest_optical_vibration_at_Γ_in_cm⁻¹": 214, "highest_vibration_at_Γ_without_the_longitudinal_shift_in_cm⁻¹": 214}, "structure": {"cell": {"a": 5.16}, "sites": [["Sr", "4a", 0, 0, 0], ["O", "4b", 0.5, 0.5, 0.5]], "relaxed_in": "r²SCAN", "starting_structure": "a measured one from the Crystallography Open Database"}, "notes_on_the_results": {"notes": ["Optical vibrations at Γ in cm⁻¹: 214 (×3). Its kinetic energy is 85% O and 15% Sr. In a polar crystal these are the transverse frequencies.", "Each element's frequency in cm⁻¹, if one of its atoms moved in every primitive cell, all in step, with the other atoms held, as a root mean square over sites and directions: Sr 84 and O 197. That leaves out the forces between an atom and its own copies, the nearest 3.6 Å away, so an atom that moved alone could be far faster. The root mean square of all the frequencies at Γ, with the three acoustic ones as zero, is 151 cm⁻¹."]}, "run_times": {"this_calculation": ["Our DFT code, r²SCAN DFPT Γ-point phonons with their ground state (2 atoms, 7×7×7 k-mesh): 5 s on 4 vCPUs (Intel Xeon)."]}}